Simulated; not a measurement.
{"formula": "CsAtCl2", "space_group": "R-3m", "property": "relaxed structure and formation energy", "method": {"name": "r²SCAN+rVV10", "program": "our DFT code", "known_error": "On compounds with a large volume per atom in our tests, it missed measured formation enthalpies by 0.06 eV per atom and volumes by 1.7% on average."}, "notes": ["A learned potential took the relaxation's first steps, and DFT finished it. No distortion of lower symmetry was looked for, except any that an order of spins or orbitals brings, so the crystal may be unstable against one.", "The values with spin–orbit coupling rest on a further run, with no atom moved. All the others leave it out. In our tests on six compounds, our DFT code and VASP differed by 0.01 eV per atom on average in the coupling's effect on the formation energy.", "The hull is built from a list of measured and predicted phases of these elements, in the same method. Most of those were relaxed by a learned potential and then loosely by DFT, which in a few left the potential's cell as it was.", "The formation energy is relative to bcc Cs, solid At₂ (a calculated form, as the solid has never been made) and Cl₂ molecules.", "Nearly all the compounds of At from which the hull is built are copies of like elements' compounds, so a missing competing phase is likelier than usual.", "Spin–orbit coupling, left out unless a result names it, is strong in At. In our r²SCAN tests it raised four astatides' formation energies by 0.2 eV per At atom, lowered KAtF₄'s by as much, and narrowed the astatides' gaps by up to 0.9 eV.", "Astatine has no stable isotope, so this crystal is radioactive.", "The gap of a halide in r²SCAN+rVV10 is typically 25 to 35% too narrow, by our tests.", "With spin–orbit coupling a gap in r²SCAN+rVV10 is usually too narrow, so it needn't be nearer the real one than the gap without."], "values": {"formation_energy_eV_per_atom": -1.407, "energy_above_hull_meV_per_atom": 0, "band_gap_eV": 2.27, "gap_is_direct": false, "least_direct_gap_eV": 2.6, "density_g_per_cm3": 4.85, "volume_Å3_per_atom": 35.45, "magnetic_order": "none", "formation_energy_with_spin_orbit_eV_per_atom": -1.434, "band_gap_with_spin_orbit_eV": 1.95, "least_direct_gap_with_spin_orbit_eV": 2.18, "dimensions_of_bonding": 3, "is_polar": false, "nearest_neighbours_Å": {"At–Cl": 2.63, "Cs–Cl": 3.63}, "neighbours": {"Cs": "8 Cl (2 at 3.63 and 6 at 3.66 Å) and 6 At at 4.17 Å", "At": "2 Cl at 2.63 Å (180° apart) and 6 Cs at 4.17 Å", "Cl": "1 At at 2.63 Å and 4 Cs (1 at 3.63 and 3 at 3.66 Å)"}, "lowest_mixture_of_other_formulas": [{"formula": "CsAtCl4", "space_group": "C2/c", "share_of_atoms": 0.5, "formation_energy_eV_per_atom": -1.203, "structure_is_by_analogy": true}, {"formula": "CsCl", "space_group": "Pm-3m", "share_of_atoms": 0.333, "formation_energy_eV_per_atom": -2.341, "structure_is_from": "the Materials Project"}, {"formula": "At", "share_of_atoms": 0.167}], "energy_above_that_mixture_meV_per_atom": -25}, "structure": {"cell": {"a": 6.262, "c": 12.525}, "sites": [["Cs", "3a", 0, 0, 0], ["At", "3b", 0, 0, 0.5], ["Cl", "6c", 0, 0, 0.2902]], "relaxed_in": "r²SCAN+rVV10", "before_relaxation": {"source": "a guess, made by putting other elements into another crystal's structure, with its cell estimated from like compounds, by learned potentials and a fit to DFT's volumes", "space_group": "R-3m", "cell": {"a": 6.382, "c": 12.505}, "sites": [["Cs", "3a", 0, 0, 0], ["At", "3b", 0, 0, 0.5], ["Cl", "6c", 0, 0, 0.2909]]}}, "notes_on_the_results": {"notes": ["Another structure of this formula, one built by analogy with a form of CsICl₂, in space group R-3m too but with its atoms arranged differently, lies 95 meV per atom above the crystal.", "The relaxed crystal is itself among the listed phases, one built by analogy with a form of CsICl₂.", "No moments survive from a start with parallel spins.", "The band gap is indirect, from the zone-boundary point k = (0, 0.5, 1) to a point near k = (0, 0, 0.64). The least direct gap lies at a point near k = (0, 0.58, 0.77). Here k is in the reciprocal axes of the conventional cell."]}, "run_times": {"relaxation_and_ground_state": ["The learned potential PET-MAD, first guess at the structure, which DFT may not use (4 atoms): 12 s on 4 vCPUs (AMD EPYC).", "Our DFT code, r²SCAN+rVV10 single point, 2 runs (4 atoms): 9 s (50 k-points) and 15 s (4×4×4 k-mesh, spin-polarised) on 4 vCPUs (Intel Xeon).", "Our DFT code, r²SCAN+rVV10 relaxation, 2 runs (4 atoms): 14 s (7×7×7 k-mesh, 2 steps) and 1.7 min (4×4×4 k-mesh, 14 steps) on 4 vCPUs.", "Our DFT code, r²SCAN+rVV10 single point with band energies, 4 runs (4 atoms, 4×4×4 k-mesh): from 4 s (bands at 13 k-points) to 10 s (bands at 19 k-points) on 4 vCPUs, summing to 28 s.", "Our DFT code, r²SCAN+rVV10+SOC single point with band energies (4 atoms, 50 k-points, bands at 12 k-points): 34 s on 4 vCPUs (Intel Xeon).", "Our DFT code, r²SCAN+rVV10+SOC single point with band energies (4 atoms, 50 k-points, with a search for the band edges over many further k-points): 17 s on 16 vCPUs (AMD EPYC).", "Together these used 19 vCPU-minutes."]}}